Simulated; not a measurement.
{"formula": "W3MoTe2Se6", "space_group": "P-6m2", "property": "piezoelectric response", "method": {"name": "r²SCAN+rVV10, from the Berry phases and stresses of strained cells, the Born charges and the vibrations at Γ, at 0 K, with the response to a field in r²SCAN", "program": "dft", "known_error": "In our tests of r²SCAN on three crystals like wurtzite, d₃₃ was 2 to 20% from the measured one, and a soft crystal's coefficients, or those whose electrons' and atoms' parts largely cancel, can be much further off."}, "notes": ["The coefficients are the independent ones of one domain, in Voigt's notation, with x along a and y in the plane of a and b. e is for a held strain, and d for a free crystal. Both change sign in the inverted crystal.", "The values leave out spin–orbit coupling.", "The remaining notes are on the crystal's structure and ground state.", "Without spin–orbit coupling, a narrow gap in r²SCAN+rVV10 of a compound of Sb, Te, Hg or Tl can be too wide as well as too narrow."], "caution": "Some of these results are doubtful; see the notes after them.", "structure": {"cell": {"a": 3.354, "c": 26.874}, "sites": [["W", "1a", 0, 0, 0], ["W", "2h", "1/3", "2/3", 0.2429], ["Mo", "1b", 0, 0, 0.5], ["Te", "2h", "1/3", "2/3", 0.4305], ["Se", "2g", 0, 0, 0.1816], ["Se", "2g", 0, 0, 0.3042], ["Se", "2h", "1/3", "2/3", 0.0613]], "relaxed_in": "r²SCAN+rVV10", "starting_structure": "a calculated one from the Alexandria database"}, "values": {"largest_longitudinal_e_C_per_m2": 0.09, "largest_longitudinal_d_pC_per_N": 0.6, "largest_shear_d_pC_per_N": 1.2, "size_of_hydrostatic_d_pC_per_N": 0.0, "largest_longitudinal_g_mV_m_per_N": 4.1, "largest_thickness_coupling_k2_percent": 0.0, "largest_shear_thickness_coupling_k2_percent": 0.1, "largest_clamped_film_e31f_C_per_m2": 0.11, "largest_harvesting_figure_GPa": 0.08, "e_C_per_m2": {"e22": -0.09}, "d_pC_per_N": {"d22": -0.6}, "elastic_constants_GPa": {"C11": 184, "C12": 39.6, "C13": 11.1, "C33": 47.5, "C44": 16.5}}, "ground_state": {"method": "r²SCAN+rVV10", "program": "dft", "energy_above_hull_meV_per_atom": 26, "magnetic_order": "none"}, "notes_on_the_results": {"notes": ["The longitudinal e is largest in size along the lattice's [1 −1 0], at −0.09 C/m². Of that, −0.02 comes from the electrons with the atoms held, and −0.07 from the atoms' shifts, to which the vibration at 242 cm⁻¹ (72% Mo and 27% Te, by kinetic energy) gives −0.10.", "A plate's most nearly longitudinal thickness vibration has a coupling k² of under 0.1%, however the plate is cut. A shear thickness vibration's k² is up to 0.1%, with the normal along a. Its motion is along (x, y, z) = (0.00, 1.00, 0.00), with an e of 0.09 C/m² in size and a stiffness at zero field of 72.2 GPa. The static permittivity along that normal is 16.7.", "In a film that its substrate holds in the plane, the transverse coefficient e₃₁,f, which is the charge on its faces for a stretch in the plane, is up to 0.11 C/m² in size, with the film's normal along the lattice's [1 −1 0]. With that normal, e₃₁,f is +0.11 C/m² for a stretch along (x, y, z) = (0.50, 0.87, 0.00), against +0.01 for one across that. Of the +0.11, +0.02 comes from the electrons with the atoms held, and +0.09 from the atoms' shifts, to which the vibration at 242 cm⁻¹ (72% Mo and 27% Te, by kinetic energy) gives +0.12. The harvesting figure e₃₁,f²/ε is up to 0.08 GPa, with the normal along the lattice's [1 −1 0], where the film's relative permittivity is 16.7.", "In size, the largest longitudinal d is 0.6 pC/N, along the lattice's [1 −1 0]. The largest voltage coefficient g of a plate with electrodes on its faces, which is d over the free crystal's permittivity, both along its normal, is 4.1 mV m/N, along the lattice's [1 −1 0]. The largest shear coefficient of any cut is 1.2 pC/N in size, with the field along a, and the shear in a plane that contains the field. The crystal isn't polar, so an equal pressure on all sides gives no polarisation.", "No total e here reaches 0.1 C/m², and two programs' values can differ by 0.02 C/m², so e and the figures that follow from it are rough.", "The lowest vibration at Γ, at 15 cm⁻¹, is too near zero to tell whether the crystal would distort.", "The remaining notes are on the crystal's structure and ground state.", "Learned potentials relaxed some other structures of this formula and put them higher, and DFT didn't calculate them, so one may still be lower."]}, "run_times": {"this_property": ["r²SCAN+rVV10 finite-difference Γ-point phonons with their ground state (12 atoms, 162 k-points): 2.2 min on 16 vCPUs (AMD EPYC).", "r²SCAN DFPT permittivity and Born charges with their ground state (12 atoms, 162 k-points, further k-points of its own for the field's response): 39 s on 16 vCPUs (AMD EPYC).", "r²SCAN+rVV10 single point with Berry-phase polarisation, 3 runs (12 atoms, 200 k-points): 20 to 23 s each on 4 vCPUs (AMD EPYC), summing to 63 s.", "r²SCAN+rVV10 single point with Berry-phase polarisation, 2 runs (12 atoms, 200 k-points): 21 to 24 s each on 16 vCPUs (AMD EPYC).", "Together these used 62 vCPU-minutes."]}}